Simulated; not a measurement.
{"material": "amorphous Nb₆₁Ti₃₉ oxide", "nominal_atomic_percent": {"Nb": 18.46, "O": 69.74, "Ti": 11.8}, "how_its_cells_were_made": "The learned potential PET-MAD-S 1.6 cooled 6 melts of about 98 atoms (starting temperature 2900 to 3900 K) at 65 to 85 K/ps, with its pressure corrected to DFT's, to 45% of their starting temperature, and then to 300 K in a few ps. VASP, in r²SCAN+rVV10 without spin, then relaxed each glass's atoms and volume at 0 K. Springs kept the hot anions from pairing. So fast a quench leaves more disorder than a real glass has, and the composition may really crystallise or unmix.", "cell": "Number 2 of 6. One cell's values scatter about the glass's.", "atoms_in_the_cell": {"Nb": 18, "O": 67, "Ti": 11}, "structure": {"method": "A learned potential's quench, last relaxed in r²SCAN+rVV10 by our DFT code.", "cubic_cell_side_angstrom": 10.792, "positions_angstrom": {"Nb": [[9.21, 5.38, 9.5], [5.97, 5.54, 4.44], [7.62, 6.71, 1.97], [4.57, 6.12, 10.59], [7.8, 3.79, 6.6], [0.39, 5.53, 2.52], [7.78, 10.1, 1.28], [3.97, 3.01, 8.8], [9.8, 5.89, 5.36], [0.83, 3.3, 10.48], [1.85, 7.76, 0.06], [6.45, 3.31, 1.88], [7.87, 2.14, 9.72], [10.33, 9.63, 5.05], [2.17, 5.91, 5.01], [4.22, 2.86, 5.23], [4.3, 8.2, 4.97], [5.22, 0.17, 6.77]], "O": [[1.4, 7.01, 3.79], [7.54, 5.34, 8.32], [8.99, 0.7, 9.13], [8.43, 8.37, 1.79], [6.6, 0.02, 7.96], [4.9, 1.8, 9.78], [4.74, 4.72, 1.21], [7.32, 10.53, 3.07], [9.49, 6.09, 3.27], [3.28, 1.1, 5.61], [4.69, 4.63, 9.23], [6.75, 7.14, 3.64], [9.54, 4.57, 6.85], [3.7, 10.24, 7.55], [0.6, 9.53, 10.59], [6.17, 6.82, 0.87], [2.14, 3.09, 8.96], [0.09, 4.07, 1.42], [3.0, 7.26, 6.06], [8.31, 2.49, 5.48], [3.8, 7.97, 0.24], [10.54, 9.32, 3.27], [0.72, 6.27, 6.49], [5.7, 9.84, 1.07], [7.1, 3.56, 0.18], [0.39, 1.52, 10.38], [5.9, 1.28, 5.16], [3.88, 0.04, 2.74], [8.72, 5.89, 0.39], [4.61, 2.27, 7.18], [2.26, 4.86, 2.92], [7.07, 4.91, 2.78], [0.38, 4.8, 4.54], [0.29, 4.94, 9.61], [7.8, 9.27, 10.2], [0.89, 0.27, 5.08], [0.59, 6.8, 1.1], [7.07, 1.0, 0.3], [9.96, 9.41, 8.19], [9.35, 3.29, 9.8], [7.55, 2.27, 2.93], [1.25, 0.67, 2.44], [5.06, 3.82, 3.66], [7.86, 5.47, 5.38], [2.02, 8.92, 1.67], [2.44, 3.15, 0.75], [7.48, 8.21, 7.62], [5.58, 9.46, 5.72], [3.07, 4.16, 5.77], [0.94, 9.04, 6.43], [5.93, 4.08, 5.9], [1.57, 7.81, 8.93], [8.81, 10.66, 5.28], [3.45, 10.69, 0.23], [9.5, 0.03, 1.2], [3.07, 2.41, 3.63], [5.29, 7.06, 9.05], [9.72, 6.92, 8.62], [4.17, 6.16, 4.21], [1.2, 0.41, 8.01], [4.88, 2.22, 1.7], [2.7, 5.94, 10.59], [2.99, 9.58, 4.88], [4.47, 8.31, 3.11], [7.17, 2.71, 8.11], [9.67, 7.78, 5.6], [5.64, 6.8, 6.06]], "Ti": [[8.09, 9.66, 8.55], [4.92, 0.71, 0.54], [0.31, 7.74, 7.68], [2.58, 0.56, 3.8], [2.08, 10.54, 6.56], [7.54, 1.03, 4.36], [3.43, 3.66, 2.15], [6.46, 6.78, 7.72], [0.03, 10.78, 9.31], [0.42, 10.14, 1.7], [3.96, 9.27, 1.67]]}}, "density": {"method": "The volume that VASP's r²SCAN+rVV10 gave after the learned potential's quench.", "known_error": "It was 4% from the measured density (root mean square) in 45 oxide glasses and dense films.", "g_per_cm3": 4.32}, "thermal_conductivity": {"method": "Calculated by the harmonic theory of Allen and Feldman, in r²SCAN+rVV10 without spin, by our plane-wave PAW DFT code. That relaxed the cell's atoms again at its volume, to 0.003 eV/Å, and found its force constants by perturbation theory, at 500 eV and Γ. They were interpolated to 4×4×4 wavevectors, with the long-ranged forces of the Born charges. A mode's diffusivity sums its couplings to the others by the heat flux, and we gave that sum's delta function a Gaussian's standard deviation of 1.2 meV, which is four spacings of the lower half of the modes. The modes have Bose–Einstein statistics, and the structure is frozen at every temperature. Anharmonicity, the long free paths of sound waves, any electrons' heat and a film's interfaces are left out.", "known_error": "It usually reads low, and it failed its check on films. For about 55 bulk oxide glasses at room temperature, it gave a median 0.8 of the measured value, and 0.65 to 1.1 for eight in ten. About a quarter of those were measured as diffusivities, which we multiplied by our own heat capacities. For 19 oxide and nitride films the median was 0.8 too, but that range was 0.5 to 1.6, and it predicted the changes between one laboratory's films no better than assuming none. In–Zn and In–Ga–Zn oxides read 0.45 to 0.75, and no oxide of Hf or Zr could be checked. Other temperatures are nearly unchecked, and the cold values can be much lower still, as Si₃N₄'s was at 100 K.", "at_300_k_w_per_m_k": 0.863, "along_x_y_and_z_at_300_k_w_per_m_k": [0.875, 0.877, 0.838], "by_temperature_w_per_m_k": {"100 K": 0.416, "150 K": 0.582, "200 K": 0.705, "250 K": 0.796, "300 K": 0.863, "400 K": 0.952, "500 K": 1.0, "600 K": 1.04}}, "dielectric_response": {"method": "Perturbation theory in r²SCAN+rVV10 by our DFT code, on a shifted 2×2×2 mesh, with the ions' part from the harmonic modes at Γ. One soft mode can dominate that part in a cell.", "known_error": "These weren't themselves checked against measurements. In 356 oxide cells both constants were a median 2% above those of a method in VASP, whose static constant erred by about 25% against measured oxides. That one was 1.6 to 1.8 times too high for five of nine films with much La or Zr, and only 0.4 to 0.6 of the four highest measured constants, those of Nb₂O₅, SrTa₂O₆, LaLuO₃ and a bismuth borate.", "electronic_dielectric_constant": 5.01, "static_dielectric_constant": 24.2, "mean_born_charges_e": {"Nb": 6.33, "O": -2.59, "Ti": 5.4}}, "run_times": ["r²SCAN+rVV10 relaxation, perturbation theory with a field and Allen–Feldman sums in our DFT code (96 atoms): 529 s on 16 vCPUs (AMD EPYC)."]}